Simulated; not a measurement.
{"formula": "KZn(CO3)F", "space_group": "P-6c2", "property": "refractive index and optical absorption", "method": {"name": "r²SCAN by independent particles, moved to HSE06's gap, without excitons, local fields, phonons or spin–orbit coupling", "program": "dft", "known_error": "In our tests on 54 crystals with direct gaps over 1.2 eV, it missed the refractive index measured below the gap by 3% on average, while Abbe numbers were about a quarter too high, and absorption near the edge was often only half the measured."}, "notes": ["Local fields, which are strong in a molecule or a molecular ion, would lower the index most along its bonds, and can halve the birefringence, though they hardly changed a carbonate's.", "The onsets share the error of HSE06's gap. In our tests on 19 crystals other than halides to which it gave over 6 eV, HSE06 missed the measured gap, mostly an edge of absorption, by 0.65 eV on average, and was usually too narrow.", "The remaining notes are on the crystal's structure and ground state.", "The gap in r²SCAN is typically 20 to 30% too narrow, by our tests."], "values": {"refractive_index_at_long_wavelengths": 1.56, "electronic_permittivity": 2.44, "refractive_index_at_589_nm": 1.57, "refractive_index_at_589_nm_by_polarisation": {"across c": 1.61, "along c": 1.49}, "birefringence_at_long_wavelengths": 0.115, "birefringence_at_589_nm": 0.121, "abbe_number": 71, "onset_of_direct_absorption_at_1_per_μm_eV": 7.42, "onset_above_band_gap_eV": 1.12, "onset_of_direct_absorption_at_10_per_μm_eV": 7.9, "direct_absorption_at_589_nm_per_μm": 0, "efficiency_of_an_ideal_solar_cell_0.5_μm_thick_by_direct_absorption_percent": 0.0}, "structure": {"cell": {"a": 5.003, "c": 8.368}, "sites": [["K", "2a", 0, 0, 0], ["Zn", "2d", "1/3", "2/3", 0.25], ["C", "2f", "2/3", "1/3", 0.25], ["O", "6k", 0.3971, 0.0918, 0.25], ["F", "2c", "1/3", "2/3", 0]], "relaxed_in": "r²SCAN", "starting_structure": "a measured one from the Crystallography Open Database"}, "ground_state": {"method": "r²SCAN", "program": "dft", "energy_above_hull_meV_per_atom": 0, "magnetic_order": "none"}, "notes_on_the_results": {"notes": ["Every transition is moved up by 1.44 eV, which makes the least direct gap 6.30 eV, as in HSE06. That is also its band gap.", "The transition across r²SCAN's least direct gap, at Γ, is forbidden or nearly so: its Kane energy 2|p|²/m is under 0.01 eV. The first transition at that point whose mean Kane energy is 1 eV or more lies 1.18 eV higher.", "Direct absorption that is under 1 per μm, but can still matter in a thick piece, begins at the least direct gap of 6.30 eV.", "The polarisations' onsets lie close together: their spread, from where one reaches 1 per μm to where all do, is 0.08 eV.", "Up to 13 eV, the mean ε₂, smoothed, has a peak of 6.2 at 9.3 eV."]}, "run_times": {"this_property": ["HSE06 single point with band energies (14 atoms, 48 k-points, bands at 4 k-points): 22 s on 16 vCPUs (AMD EPYC).", "r²SCAN single point with independent-particle optics, 2 runs (14 atoms, 144 k-points): 11 s (1 k-point for the optics, 26 empty bands) and 2.2 min (41 empty bands) on 4 vCPUs (AMD EPYC).", "Together these used 16 vCPU-minutes."]}}